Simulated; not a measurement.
{"formula": "Li2ScIO6", "space_group": "R3", "property": "electric field gradients and quadrupole couplings", "method": {"name": "r²SCAN", "program": "dft", "known_error": "In our tests on 74 crystals, 83 quadrupole couplings of various elements lay typically 10% from the measured ones, and within 25% four times in five, though small ones can be far off."}, "notes": ["The gradients are for atoms at rest. Vzz is the tensor's principal value of largest size. A coupling is the size of eQVzz/h, for the isotope's tabulated quadrupole moment Q (Stone, IAEA, INDC(NDS)-0833, 2021). A site's number counts its element's sites in the structure's order.", "Spin–orbit coupling is left out, which can move the gradients at and beside I. In our tests it moved some heavy elements' by next to nothing, and Bi's in Bi₂Se₃ by over half.", "The remaining notes are on the crystal's structure and ground state.", "The gap in r²SCAN is typically 20 to 30% too narrow, by our tests."], "structure": {"cell": {"a": 5.124, "c": 13.735}, "sites": [["Li", "3a", 0, 0, 0], ["Li", "3a", 0, 0, 0.4889], ["Sc", "3a", 0, 0, 0.2123], ["I", "3a", 0, 0, 0.706], ["O", "9b", 0.0116, 0.3794, 0.4465], ["O", "9b", 0.0502, 0.6836, 0.2892]], "relaxed_in": "r²SCAN", "starting_structure": "a calculated one from the Alexandria database"}, "values": {"sites": {"Li1": {"Vzz_1e21_V_per_m2": 0.134, "asymmetry": 0.0, "isotope": "7Li", "quadrupole_coupling_size_MHz": 0.13, "highest_NQR_line_MHz": 0.065}, "Li2": {"Vzz_1e21_V_per_m2": 0.105, "asymmetry": 0.0, "isotope": "7Li", "quadrupole_coupling_size_MHz": 0.101, "highest_NQR_line_MHz": 0.051}, "Sc": {"Vzz_1e21_V_per_m2": -0.31, "asymmetry": 0.0, "isotope": "45Sc", "quadrupole_coupling_size_MHz": 1.66, "highest_NQR_line_MHz": 0.355}, "I": {"Vzz_1e21_V_per_m2": -0.99, "asymmetry": 0.0, "Vzz_axis": "along c", "isotope": "127I", "quadrupole_coupling_size_MHz": 16.4, "highest_NQR_line_MHz": 4.92}, "O1": {"Vzz_1e21_V_per_m2": 15.0, "asymmetry": 0.12, "isotope": "17O", "quadrupole_coupling_size_MHz": 9.27, "highest_NQR_line_MHz": 2.77}, "O2": {"Vzz_1e21_V_per_m2": 13.9, "asymmetry": 0.08, "isotope": "17O", "quadrupole_coupling_size_MHz": 8.58, "highest_NQR_line_MHz": 2.57}}}, "ground_state": {"method": "r²SCAN", "program": "dft", "energy_above_hull_meV_per_atom": 0, "magnetic_order": "none"}, "notes_on_the_results": {"notes": ["By Löwdin's projections, I's p orbital along the axis of Vzz holds 0.82 electrons, and the two across it 0.82 each on average. These counts move charge from anions to cations, so they compare only between sites with like neighbours, and to about 0.03 electron. In our tests an imbalance of under 0.2 electron followed the gradient poorly."]}, "run_times": {"this_property": ["r²SCAN single point with electric field gradients (10 atoms, 432 k-points): 12 s on 4 vCPUs (AMD EPYC).", "r²SCAN single point (10 atoms, 432 k-points): 14 s on 4 vCPUs (AMD EPYC).", "Together these used 1.7 vCPU-minutes."]}}